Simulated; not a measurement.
{"formula": "AgScHfS4", "space_group": "Imma", "property": "band gap under pressure", "method": {"name": "r²SCAN, from cells of slightly less and more volume with the shape and atoms relaxed, at 0 K", "program": "dft", "known_error": "In our tests of r²SCAN on nine mostly stiff crystals without moments, the gap's dE/d ln V was on average 1.0 eV from the measured one and its dE/dP 7 meV per GPa, though a soft crystal's error per GPa can be many times that."}, "notes": ["The slopes leave out spin–orbit coupling, which can change them.", "The remaining notes are on the crystal's structure and ground state.", "r²SCAN puts Cu's and Ag's filled d levels too high, so such a compound's gap is typically 0.6 to 1.1 eV too narrow, and can close."], "values": {"gap_slope_with_pressure_meV_per_GPa": -37.5, "gap_slope_with_log_volume_eV": 2.87, "least_direct_gap_slope_with_log_volume_eV": 2.87, "hydrostatic_bulk_modulus_GPa": 76.5}, "structure": {"cell": {"a": 7.532, "b": 7.59, "c": 10.718}, "sites": [["Ag", "4e", 0, 0.25, 0.6216], ["Sc", "4a", 0, 0, 0], ["Hf", "4c", 0.25, 0.25, 0.25], ["S", "8h", 0, 0.021, 0.2432], ["S", "8i", 0.2313, 0.25, 0.0139]], "relaxed_in": "r²SCAN", "starting_structure": "a calculated one from the Alexandria database"}, "ground_state": {"method": "r²SCAN", "program": "dft", "energy_above_hull_meV_per_atom": 0, "band_gap_eV": 0.97, "band_gap_with_spin_orbit_eV": 0.97, "magnetic_order": "none"}, "notes_on_the_results": {"notes": ["With 2% less and more volume (steps of 0.02 in ln V), and the shape and atoms relaxed, the pressure changes by +1.61 and −1.45 GPa, which is a bulk modulus of 76.5 GPa. Each 1% of volume changes a by 0.31%, b by 0.36% and c by 0.33%.", "The r²SCAN gap changes by −60 meV when squeezed and by +55 meV when stretched, so dE/d ln V is 2.87 eV and dE/dP is −37.5 meV per GPa.", "The gap stays direct, so the least direct gap has nearly the same slope."]}, "run_times": {"this_property": ["r²SCAN relaxation in a fixed cell, 6 runs (14 atoms, 5×5×5 k-mesh): from 10 s (2 steps) to 17 s (4 steps) on 16 vCPUs (AMD EPYC), summing to 83 s.", "r²SCAN single point with band energies, 3 runs (14 atoms, bands at 37 k-points): from 18 s (3×3×3 k-mesh) to 21 s (72 k-points) on 4 vCPUs (AMD EPYC), summing to 59 s.", "Together these used 26 vCPU-minutes."]}}